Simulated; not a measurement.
{"material": "amorphous Zr₄₆La₂₄Hf₂₁Al₉ oxide", "family": "amorphous high-κ oxides", "design": {"base": "Zr", "second": "Hf", "second_percent": 21, "third": "Al", "third_percent": 9, "fourth": "La", "fourth_percent": 24, "nitrogen": 0}, "nominal_atomic_percent": {"Al": 3.17, "Hf": 7.41, "La": 8.47, "O": 64.73, "Zr": 16.23}, "method": "The learned potential PET-MAD-S 1.6 cooled 6 melts of about 99 atoms (starting temperature 4000 to 4500 K) at 88 to 280 K/ps, with its pressure corrected to DFT's, to 45% of their starting temperature, and then to 300 K in a few ps. r²SCAN+rVV10 then relaxed each glass's atoms and volume at 0 K. Springs kept the hot anions from pairing. So fast a quench leaves more disorder than a real glass has, and the composition may really crystallise or unmix. VASP then calculated the cells in r²SCAN+rVV10 at one k-point, without spin. A cell counts as relaxed if no force is over 0.15 eV/Å. A learned potential proposes how the ions follow a strain or a field, and directions in which it slides are pinned. That can leave one cell's modulus a fifth too high. The moduli are Voigt's averages, an upper bound. Neighbours are counted within 1.32 times the cation's usual distance to its three nearest anions, and their means are over the cations. The mean bond length averages each kind of bond's median. The formation energy is from the elements' crystals and molecules, whose runs had their own cutoff and k-meshes, with no correction. The electrons' responses are plain r²SCAN's. The spectrum is of independent electrons on a finer mesh, with the empty bands raised by HSE06's shift. Tauc's line is fitted where α is 30,000 to 200,000 per cm, and no gap is given where it ends well below the cells' lowest transitions. The index is at 633 nm, from ε∞ in a finite field, with that spectrum's dispersion.", "check_against_measurements": {"summary": "Against measurements on dense films and bulk glasses of oxides and oxynitrides, this method's mean error, and its root-mean-square error in a change, were: density 1% low and 5% (45 cases); Young's modulus 18% low and 21% (29 cases); index 1% high and 3% (34 cases); dielectric constant κ 3% low and 37% (76 cases); Tauc gap 13% low and 23% (31 cases, and 1 with no value). Over amorphous materials of all sorts, they were 1% high and 2% for 50 bond lengths, and 1% high and 13% for 53 coordination numbers. No formation energy or thermal conductivity was compared.", "properties": {"density": {"bar": "met", "least_change_taken_as_resolved": "12%"}, "Young's modulus": {"bar": "missed, with an error in a change of 21% (23% among films), against a bar of 11% and 64% for predicting no change", "least_change_taken_as_resolved": "26%"}, "refractive index": {"bar": "missed, with an error in a change of 4.1% among films, against a bar of 3.5% and 19% for predicting no change", "least_change_taken_as_resolved": "7%"}, "dielectric constant κ": {"bar": "missed, with an error in a change of 37% (45% among films), against a bar of 15% and 90% for predicting no change", "least_change_taken_as_resolved": "57%"}, "Tauc gap": {"bar": "missed, with an error in a change of 23%, against a bar of 9% and 39% for predicting no change", "least_change_taken_as_resolved": "26%"}, "mean bond length": {"bar": "missed, with an error in a change of 2.7% among films, against a bar of 2% and 22% for predicting no change", "least_change_taken_as_resolved": "4%"}, "mean coordination number": {"bar": "missed, with an error in a change of 13% (15% among films), against a bar of 10% and 69% for predicting no change", "least_change_taken_as_resolved": "17%"}}}, "known_limit": "In the comparison with measurements, five of nine films with much La or Zr had a calculated κ of 1.6 to 1.8 times the measured one, though two of LaLuO₃ had a third too little. So a rise in κ that comes from adding either may not be real.", "density_g_per_cm3": {"mean": 6.205, "standard_error": 0.049, "cells": 6}, "youngs_modulus_gpa": {"mean": 111.469, "standard_error": 5.431, "cells": 6}, "refractive_index": {"mean": 2.071, "standard_error": 0.01, "cells": 4}, "static_dielectric_constant": {"mean": 22.026, "standard_error": 0.677, "cells": 4}, "tauc_gap_ev": {"mean": 5.329, "standard_error": 0.007, "cells": 4}, "mean_coordination": {"mean": 6.248, "standard_error": 0.047, "cells": 6}, "mean_bond_length_angstrom": {"mean": 2.197, "standard_error": 0.005, "cells": 6}, "formation_energy_ev_per_atom": {"mean": -3.667, "standard_error": 0.005, "cells": 6}, "reuss_lower_bound_on_youngs_modulus_gpa": 98.104, "neighbours": {"Al": {"O": {"number": 4.421, "median_distance_angstrom": 1.784}}, "Hf": {"O": {"number": 6.182, "median_distance_angstrom": 2.089}}, "La": {"O": {"number": 7.353, "median_distance_angstrom": 2.501}}, "O": {"Al": {"number": 0.218, "median_distance_angstrom": 1.784}, "Hf": {"number": 0.706, "median_distance_angstrom": 2.089}, "La": {"number": 0.974, "median_distance_angstrom": 2.501}, "Zr": {"number": 1.509, "median_distance_angstrom": 2.112}}, "Zr": {"O": {"number": 6.052, "median_distance_angstrom": 2.112}}}, "spectrum": {"note": "Near and below the gap it includes the defect states that so fast a quench leaves.", "photon_energy_ev": [4.3, 4.8, 5.3, 5.8, 6.3, 6.8, 7.3, 7.8, 8.3], "epsilon_2": [0.0, 0.0, 0.029, 0.423, 1.629, 3.313, 4.727, 5.128, 5.19]}, "notes_on_the_results": {"remarks": ["1 of the 6 melts showed Bragg peaks at first, and ended amorphous only when cooled again, faster.", "HSE06's highest filled and lowest empty levels at Γ, which may be a defect's, lie 5.24, 5.18, 5.11, 5.01 eV apart in the cells. It puts the six levels on each side of the gap 1.12 eV further apart, on average, than r²SCAN does.", "Tauc's line is fitted to the cells' mean r²SCAN spectrum of independent electrons, raised by that much, where α is 30,000 to 200,000 cm⁻¹. α first reaches 10,000 cm⁻¹ at 5.50 eV and 100,000 cm⁻¹ at 6.05 eV.", "The cells' own indices are 2.071, 2.089, 2.082, 2.043, and those cells' mean density is 6.198 g/cm³."]}, "run_times": ["melt and quench on the learned potential PET-MAD-S 1.6 (with VASP's single points, to correct its pressure), 6 runs (97 to 102 atoms): 4,894 to 6,833 s each on 4 vCPUs (AMD EPYC, Intel Xeon).", "r²SCAN+rVV10 relaxation in VASP, 6 runs (97 to 102 atoms): 397 to 1,290 s each on 16 vCPUs (AMD EPYC, Intel Xeon).", "r²SCAN response to a field in VASP, 4 runs (97 to 99 atoms): 2,687 to 4,079 s each on 16 vCPUs (AMD EPYC).", "r²SCAN+rVV10 force constants in VASP, 4 runs (97 to 99 atoms): 600 to 929 s each on 16 vCPUs (AMD EPYC, Intel Xeon).", "r²SCAN+rVV10 elastic constants in VASP, 6 runs (97 to 102 atoms): 1,330 to 2,524 s each on 16 vCPUs (AMD EPYC, Intel Xeon).", "HSE06 levels in VASP, 4 runs (97 to 99 atoms): 359 to 545 s each on 16 vCPUs (AMD EPYC, Intel Xeon).", "r²SCAN optical spectrum in VASP, 4 runs (97 to 99 atoms): 748 to 1,158 s each on 16 vCPUs (AMD EPYC, Intel Xeon).", "r²SCAN response to a field in VASP (again, by damped steps, as the Born charges had missed their sum rule) (99 atoms): 3,556 s on 16 vCPUs (AMD EPYC)."]}